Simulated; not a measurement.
{"formula": "K2NpO2Br4", "space_group": "C2/m", "property": "magnetic ordering temperature, exchange couplings and magnons", "method": {"name": "r²SCAN+U (U = 1 eV on Np) fit to collinear orders' energies, with a classical Monte Carlo", "program": "The DFT code and UppASD 6.0.2", "known_error": "Our tests had too few crystals with such spins to give its error."}, "notes": ["These values belong to the calculated collinear order, which may well not be the real one, and another order would have others.", "The couplings are from the energies of collinear orders, with the relaxed crystal held. 16 runs were made, in cells of up to 36 atoms. The k-meshes have 9 to 24 points.", "The Curie–Weiss temperature is much rougher than an ordering temperature, and can have the wrong sign where couplings compete.", "With the same couplings, quantum spins S would have mean-field and Curie–Weiss temperatures (S + 1)/S times as large as these classical ones.", "With a U the couplings and magnons may still be too strong. Classical spins order too low, which can hide that in the temperature.", "The remaining notes are on the crystal's structure and ground state.", "The ground state's moments on neptunium are the spins alone, without the orbital moments that spin–orbit coupling brings. The real moments on neptunium, and their order, may be quite different, or they may vanish.", "With spin–orbit coupling a gap in r²SCAN+U is usually too narrow, so it needn't be nearer the real one than the gap without.", "r²SCAN+U can choose the wrong magnetic order, or give one to a crystal that really has none."], "caution": "Some of these results are doubtful; see the notes after them.", "structure": {"cell": {"a": 11.839, "b": 7.842, "c": 5.703, "beta": 89.37}, "sites": [["K", "4i", 0.3498, 0, 0.7451], ["Np", "2a", 0, 0, 0], ["O", "4i", 0.107, 0, 0.2074], ["Br", "8j", 0.1182, 0.2605, 0.7561]], "relaxed_in": "r²SCAN+U (U = 1 eV on Np)", "starting_structure": "a calculated one, made by putting other elements into a structure from the Materials Project or the Crystallography Open Database and relaxing it with the learned potential PET-OMat"}, "values": {"neel_temperature_K": null}, "ground_state": {"method": "r²SCAN+U", "program": "dft", "energy_above_hull_meV_per_atom": 54, "magnetic_order": "antiferromagnetic", "kind_of_order_is_decided_in_this_method": false}, "notes_on_the_results": {"notes": ["Because of the f moments of Np, none of the figures below is given as a value.", "They are fitted to E = −Σ J e·e over pairs of unit vectors, so a positive J favours parallel spins. There are 5 couplings, out to 9.1 Å, which take in those of longer bonds. Of the couplings, 1 is too small to tell from none, and taken as none. The fit misses the energies by 0.00 meV per spin, where those energies span 0.45 meV per spin. The spins are Np 1.0 μB, by the orders' net moments. Spin–orbit coupling is left out, and the functional describes the f moments of Np badly, so what follows may be far from the truth.", "The chief couplings in meV, each with the first atom's number of such neighbours and how their spins lie: Np–Np 0.00 (2 at 5.70 Å, parallel), −0.01 (4 at 7.10 Å, half opposed), −0.20 (2 at 7.84 Å, opposed), −0.01 (4 at 9.07 Å, half opposed).", "All of one atom's couplings add up to: Np +0.42 meV. In such a sum each counts as positive where it favours this order. In the model, parallel spins lie 0.45 meV per spin above this order, with the structure held.", "Cooled in UppASD, the model ends in a spiral or canted state, under 0.01 meV per spin below this order. That gain is 0.4% of the cooled state's energy. In that state the Np–Np pairs at 7.10 Å that are parallel in this order have a mean cosine of +0.17, and the Np–Np pairs at 7.10 Å that are opposed in this order have a mean cosine of −0.30. The gain is under twice what the fit misses its own energies by, so it doesn't show which state is really lower.", "In a classical Monte Carlo (UppASD) the cooled state orders at 0.25 K, against 1.6 K in mean field. That state isn't the collinear order that was calculated. In two directions or three the order has next to no stiffness against a slow twist, since its couplings are weak there, or cancel. The Monte Carlo's figure then rests on what little holds the order together, and on the shape of the sample that was simulated, so it isn't given as a value. Whether and where the real crystal orders would also depend on quantum fluctuations and on the anisotropy, which is left out. The Curie–Weiss temperature is −1.9 K for these classical spins.", "The remaining notes are on the crystal's structure and ground state.", "The magnetic order is undecided, since the lowest states are too close to rank with confidence.", "The gap depends on the order: in r²SCAN+U and on the same k-points, another state, with a net moment of 1.0 μB per formula unit, has a gap that is 0.09 eV narrower."]}, "run_times": {"this_property": ["r²SCAN+U single point, 10 runs (spin-polarised): from 18 s (18 atoms, 18 k-points) to 70 s (36 atoms, 9 k-points) on 16 vCPUs (Intel Xeon), summing to 7.0 min.", "r²SCAN+U single point, 6 runs (18 atoms, spin-polarised): from 52 s to 89 s (both of those: 18 k-points) on 4 vCPUs (Intel Xeon), summing to 6.5 min.", "UppASD, classical Heisenberg Monte Carlo temperature scan with the model's ground state and spin waves (2 spins and 12 couplings per cell, supercells of some thousands of spins): 57 s on 16 vCPUs (AMD EPYC).", "Together these used 2.6 vCPU-hours."]}}